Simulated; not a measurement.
{"formula": "(H3O)2ZrF6", "space_group": "C2/c", "property": "surface energy and band edges", "of": {"face": "(1 1 -2)", "termination": "F, with H at 0.50 Å beneath it as cut"}, "method": {"name": "r²SCAN+rVV10 on a slab, with HSE06 for the band edges that are marked so", "program": "dft", "known_error": "In our tests on ten faces, ionisation energies were on average 0.4 eV off in HSE06 and 0.8 in r²SCAN, and up to 1.1 and 1.7 too low (MgO), and seven faces' affinities 0.3 and 0.4 eV off on average, and up to 0.9 and 1.2; the surface energy is untested."}, "notes": ["Layers, chains or molecules can stay where the learned potential left them, with forces under the limit, so the outer atoms' moves are unsure.", "The cut isn't flat, but goes round some atoms.", "The slab is bare and stoichiometric. A learned potential (PET-OMat) chose its cut and starting positions, from which r²SCAN+rVV10 relaxed it, with its middle held. A reconstruction may have been missed.", "The remaining notes are on the crystal's structure and ground state.", "The gap in r²SCAN+rVV10 is typically 20 to 30% too narrow, by our tests."], "caution": "Some of these results are doubtful; see the notes after them.", "values": {"surface_energy_J_per_m2": 0.4, "ionisation_energy_eV": 9.7, "electron_affinity_eV": 2.59, "ionisation_energy_hse06_eV": 10.82, "electron_affinity_hse06_eV": 2.14, "gap_at_face_eV": 7.11, "tensile_surface_stress_averaged_over_directions_N_per_m": 0.3, "outer_atoms_move_out_from_slab_middle_A": {"F": 0.08}}, "structure": {"cell": {"a": 6.892, "b": 12.484, "c": 6.662, "beta": 109.51}, "sites": [["Zr", "4e", 0, 0.0498, 0.25], ["O", "8f", 0.0688, 0.3227, 0.0011], ["H", "8f", 0.0846, 0.3184, 0.573], ["H", "8f", 0.1164, 0.2693, 0.1207], ["H", "8f", 0.1147, 0.3979, 0.0547], ["F", "8f", 0.0078, 0.0916, 0.5563], ["F", "8f", 0.1883, 0.1906, 0.3042], ["F", "8f", 0.2018, 0.5009, 0.1401]], "relaxed_in": "r²SCAN+rVV10", "starting_structure": "a calculated one from the Materials Project", "slab": {"atoms": 180, "thickness_A": 19.1, "surface_cell": {"a": 7.13, "b": 12.01, "gamma": 82.6}}}, "ground_state": {"method": "r²SCAN+rVV10", "program": "dft", "energy_above_hull_meV_per_atom": 0, "magnetic_order": "none"}, "notes_on_the_results": {"notes": ["The gap is wider than any in our tests, so the band edges may be off by more than in those.", "The cut breaks 4.7 Zr–F (2.09 to 2.20 Å) bonds per nm², besides 2.4 H–F (1.52 Å) contacts, for the two new faces together.", "Another cut of this face gives 0.4 J/m²."]}, "run_times": {"this_property": ["The learned potential PET-OMat, first guess at the structure, which DFT may not use (30 atoms): 18 s on 4 vCPUs (AMD EPYC).", "The learned potential PET-OMat, screening and relaxations of candidate slabs, 3 runs (at most 128 atoms): from 2.8 min (1 face) to 26 min (13 faces) on 16 vCPUs, summing to 41 min.", "r²SCAN+rVV10 relaxation in a fixed cell, 8 runs (cell with vacuum): from 37 s (90 atoms, 9 k-points, 7 steps) to 94 s (180 atoms, 6 k-points, 7 steps) on 16 vCPUs (AMD EPYC), summing to 8.6 min.", "r²SCAN+rVV10 single point, 14 runs: from 7 s (30 atoms, 48 k-points) to 49 s (180 atoms, 6 k-points, cell with vacuum) on 16 vCPUs (AMD EPYC), summing to 5.2 min.", "r²SCAN+rVV10 single point (30 atoms, 36 k-points): 12 s on 4 vCPUs (AMD EPYC).", "r²SCAN+rVV10 single point with band energies, 4 runs (cell with vacuum): from 30 s (90 atoms, 9 k-points, bands at 20 k-points) to 1.9 min (180 atoms, 6 k-points, bands at 17 k-points) on 16 vCPUs (AMD EPYC), summing to 4.5 min.", "r²SCAN+rVV10 single point with band energies, 2 runs (30 atoms, bands at 1 k-point): 10 s (3×3×3 k-mesh) and 10 s (24 k-points) on 4 vCPUs (AMD EPYC).", "HSE06 single point with band energies (30 atoms, 3×3×3 k-mesh, bands at 6 k-points): 19 s on 16 vCPUs (AMD EPYC).", "HSE06 single point, 4 runs (cell with vacuum): from 32 s (60 atoms, 4 k-points) to 62 s (120 atoms, 2 k-points) on 16 vCPUs (AMD EPYC), summing to 3.1 min.", "Together these used 17 vCPU-hours.", "These runs were for 4 cuts of its faces together."]}}